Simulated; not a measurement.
{"material": "Pt(111) on CaWO₄(001) (scheelite structure)", "family": "metal films on oxides and halides", "design": {"metal": "Pt(111)", "substrate": "CaWO4(001)"}, "interface": "Pt(111) on CaWO₄(001) (scheelite structure)", "metal_structure": "fcc", "model": "A clean film on a clean face, at 0 K. It is strained to a common cell with at least six of its atoms to a layer, and never to a smaller one or a multiple of that, even where the two lattices match, so it usually meets the face at many different sites. The work of adhesion is the work to part them, or twice the metal's surface energy if that is less. The contact angle follows from it by the Young–Dupré equation.", "method": "r²SCAN+rVV10 with PAW at 450 eV, in the DFT code. The learned potential PET-MAD searched for the face's reconstruction and the film's placing, and DFT relaxed the lowest that it found, with the ceramic's lower half held and the film's outer layers rigid. There is no dipole correction. Each material's crystal and surface energy, and an insulator's band edges, were calculated once beforehand, and aren't among this design's timed runs.", "check_against_measurements": {"summary": "The work of adhesion was compared with published wetting, mostly read at second hand (Harding 1970, Ogino 1973, Li 1992, Gladkikh 2015, and others). Nearly all is of liquid drops, whose works were divided by 0.78, the median ratio of the liquids' measured tensions to the calculated surface energies. On 46 pairs, changes were 0.73 J/m² off, against 0.84 for predicting none, but changes of substrate alone were no better than predicting none, and Fe, Co and Ni on silica came out about 1 J/m² too low. So the least change is supported only for a change of metal. A single contact angle, fitted to all pairs, does better, at 0.60. Pairs that reacted in the laboratory were left out, though some are allowed here, such as Ti on MgO. The angle was not scored, and the height and the barrier are unchecked. Three pairs that were found later, on Y₂O₃ and BaTiO₃, were missed by 0.4 to 0.6 J/m², and leave those figures nearly as they are. Only 16 of the listed crystals were compared, so the rest are unchecked, as are films of Sb, Bi and compounds.", "properties": {"work of adhesion": {"bar": "missed, with an error in a change of 0.73 J/m² where at most 0.45 was allowed, and 73% of signs right where 80% were needed", "least_change_taken_as_resolved": "0.8 J/m²"}}, "failed": {"a work of adhesion's change between two substrates": "an error in a change of 0.68 J/m², against a bar of 0.45 and 0.60 for predicting no change"}}, "known_limit": "The work to part is the strained film's, while the metal's surface energy is the unstrained one. The contact angle, the cap on the work of adhesion and any interface energy therefore mix the two, and may be biased where the strain changes the film's area by over 5%, as it does in this cell. The size of that bias wasn't calculated.", "warnings": ["There is no Hubbard U, and no spin unless the metal is a magnet, so electrons that pass to the oxide's cations are poorly described."], "work_of_adhesion_J_per_m2": 0.64, "work_to_part_J_per_m2": 0.64, "work_to_part_before_sides_relax_J_per_m2": 0.75, "work_to_part_by_PET_MAD_J_per_m2": 0.3, "given_back_as_sides_relax_J_per_m2": {"film": 0.03, "ceramic": 0.08}, "contact_angle_degrees": 134, "metal_surface_energy_J_per_m2": 2.1, "ceramic_surface_energy_mean_of_both_faces_J_per_m2": 0.75, "first_layer_above_highest_ceramic_atom_angstrom": 2.25, "first_layer_to_nearest_ceramic_atom": {"Pt–O": {"least_angstrom": 2.25, "mean_angstrom": 2.75, "film_atoms": 15, "film_atoms_near_the_least": 7, "near_means_within_angstrom": 0.35}, "Pt–Ca": {"least_angstrom": 3.16, "mean_angstrom": 3.72, "film_atoms": 15, "film_atoms_near_the_least": 7, "near_means_within_angstrom": 0.35}, "Pt–W": {"least_angstrom": 3.43, "mean_angstrom": 3.89, "film_atoms": 15, "film_atoms_near_the_least": 7, "near_means_within_angstrom": 0.35}}, "in_the_top_angstrom_of_a_cell_of_the_bare_face": "2 O", "area_angstrom2": 108.8, "film_principal_strains": [0.063, 0.0229], "angle_as_laid_between_film_shortest_in_plane_bond_and_face_shortest_repeat_degrees": 14.0, "k_mesh": [3, 3, 1], "electron_barrier_with_HSE06_edges_eV": 1.79, "ceramic_HSE06_gap_on_its_mesh_eV": 5.69, "barrier_range_over_the_middle_atoms_eV": 0.31, "barrier_definition": "The bulk's HSE06 conduction edge, lined up on the electrostatic potential at the slab's middle atoms, less the slab's r²SCAN+rVV10 Fermi level. The range is the span of those atoms' line-ups. That span is between single sites of a thin, relaxed slab, and isn't the mean's error. In 173 test designs the innermost atoms alone moved the mean by at most about 0.25 eV.", "bulk_HSE06_and_r2SCAN_edges_seconds_on_16_CPUs": 57, "crystals": ["CaWO₄ is indexed in I41/a, with a = 5.217 Å, c = 11.261 Å, as DFT relaxed it. It started from the Crystallography Open Database's entry 9009627, which PET-MAD relaxed first."], "structure_relaxed_by_PET_MAD": {"cell_angstrom": [[10.433, 0.0, 0.0], [0.0, 10.433, 0.0], [0.0, 0.0, 30.185]], "elements": ["O", "O", "O", "O", "O", "O", "O", "O", "Ca", "Ca", "Ca", "Ca", "W", "W", "W", "W", "O", "O", "O", "O", "O", "O", "O", "O", "O", "O", "O", "O", "O", "O", "O", "O", "Ca", "Ca", "Ca", "Ca", "W", "W", "W", "W", "O", "O", "O", "O", "O", "O", "O", "O", "O", "O", "O", "O", "O", "O", "O", "O", "Ca", "Ca", "Ca", "Ca", "W", "W", "W", "W", "O", "O", "O", "O", "O", "O", "O", "O", "O", "O", "O", "O", "O", "O", "O", "O", "Ca", "Ca", "Ca", "Ca", "W", "W", "W", "W", "O", "O", "O", "O", "O", "O", "O", "O", "Pt", "Pt", "Pt", "Pt", "Pt", "Pt", "Pt", "Pt", "Pt", "Pt", "Pt", "Pt", "Pt", "Pt", "Pt", "Pt", "Pt", "Pt", "Pt", "Pt", "Pt", "Pt", "Pt", "Pt", "Pt", "Pt", "Pt", "Pt", "Pt", "Pt", "Pt", "Pt", "Pt", "Pt", "Pt", "Pt", "Pt", "Pt", "Pt", "Pt", "Pt", "Pt", "Pt", "Pt", "Pt", "Pt", "Pt", "Pt", "Pt", "Pt", "Pt", "Pt", "Pt", "Pt", "Pt", "Pt", "Pt", "Pt", "Pt", "Pt"], "positions_angstrom": [[4.069, 0.885, 5.5], [4.069, 6.101, 5.5], [9.285, 0.885, 5.5], [9.285, 6.101, 5.5], [1.153, 4.341, 5.501], [1.153, 9.557, 5.501], [6.37, 4.341, 5.501], [6.37, 9.557, 5.501], [2.61, 2.612, 6.505], [2.61, 7.829, 6.505], [7.827, 2.612, 6.505], [7.827, 7.829, 6.505], [0.002, 0.004, 6.503], [0.002, 5.221, 6.503], [5.219, 0.004, 6.503], [5.219, 5.221, 6.503], [4.304, 3.931, 7.402], [4.304, 9.147, 7.402], [9.52, 3.931, 7.402], [9.52, 9.147, 7.402], [0.915, 1.295, 7.402], [0.915, 6.512, 7.402], [6.132, 1.295, 7.402], [6.132, 6.512, 7.402], [3.473, 1.25, 8.287], [3.473, 6.466, 8.287], [8.69, 1.25, 8.287], [8.69, 6.466, 8.287], [1.745, 3.975, 8.285], [1.745, 9.191, 8.285], [6.961, 3.975, 8.285], [6.961, 9.191, 8.285], [0.001, 2.611, 9.237], [0.001, 7.827, 9.237], [5.218, 2.611, 9.237], [5.218, 7.827, 9.237], [2.61, 0.003, 9.245], [2.61, 5.219, 9.245], [7.826, 0.003, 9.245], [7.826, 5.219, 9.245], [3.867, 4.403, 10.221], [3.867, 9.62, 10.221], [9.084, 4.403, 10.221], [9.084, 9.62, 10.221], [1.349, 0.814, 10.221], [1.349, 6.03, 10.221], [6.566, 0.814, 10.221], [6.566, 6.03, 10.221], [1.348, 3.418, 11.185], [1.381, 8.643, 11.145], [6.57, 3.426, 11.172], [6.579, 8.638, 11.142], [3.854, 1.793, 11.152], [3.856, 7.012, 11.189], [9.078, 1.798, 11.148], [9.072, 7.006, 11.172], [0.009, 0.021, 12.067], [0.011, 5.222, 12.094], [5.224, -0.012, 12.069], [5.206, 5.205, 12.095], [2.61, 2.6, 12.14], [2.611, 7.84, 12.153], [7.83, 2.607, 12.124], [7.825, 7.836, 12.128], [1.744, 1.383, 13.133], [1.751, 6.594, 13.126], [6.962, 1.37, 13.083], [6.962, 6.592, 13.111], [3.458, 3.841, 13.122], [3.522, 9.04, 13.135], [8.684, 3.85, 13.109], [8.719, 9.069, 13.07], [0.853, 3.953, 14.036], [0.951, 9.16, 13.856], [6.048, 3.922, 14.043], [6.174, 9.087, 13.95], [4.333, 1.254, 13.908], [4.362, 6.472, 14.019], [9.518, 1.349, 13.978], [9.606, 6.51, 14.027], [2.627, -0.007, 14.947], [2.622, 5.202, 15.007], [7.844, -0.011, 14.953], [7.835, 5.219, 14.922], [-0.092, 2.675, 14.878], [0.093, 7.866, 14.787], [5.177, 2.552, 14.835], [5.326, 7.758, 14.832], [1.068, 1.804, 15.914], [1.371, 7.187, 15.841], [6.36, 1.671, 15.805], [6.516, 6.909, 15.857], [3.883, 3.232, 15.867], [4.198, 8.632, 15.901], [9.134, 3.529, 15.886], [9.385, 8.793, 15.76], [11.029, 12.384, 18.094], [8.197, 11.742, 18.142], [15.79, 11.138, 18.149], [12.993, 10.4, 18.13], [11.649, 15.231, 18.113], [8.836, 14.586, 18.069], [6.101, 13.973, 18.15], [13.797, 13.25, 18.08], [12.192, 17.999, 18.052], [9.467, 17.35, 18.131], [6.697, 16.748, 18.067], [14.352, 16.046, 18.097], [10.171, 9.671, 18.121], [7.397, 19.527, 18.142], [14.943, 18.856, 18.089], [12.6, 12.059, 20.281], [9.808, 11.323, 20.279], [6.975, 10.646, 20.318], [14.616, 9.962, 20.3], [13.24, 14.82, 20.295], [10.464, 14.07, 20.27], [7.686, 13.404, 20.286], [15.341, 12.752, 20.308], [13.868, 17.617, 20.27], [11.105, 16.853, 20.297], [8.322, 16.145, 20.236], [16.002, 15.556, 20.27], [11.823, 19.64, 20.276], [9.023, 18.954, 20.312], [6.214, 18.315, 20.279], [14.143, 11.545, 22.418], [11.361, 10.849, 22.418], [8.579, 10.154, 22.418], [5.797, 9.458, 22.418], [14.839, 14.327, 22.418], [12.056, 13.632, 22.418], [9.274, 12.936, 22.418], [6.492, 12.24, 22.418], [15.534, 17.109, 22.418], [12.752, 16.414, 22.418], [9.97, 15.718, 22.418], [7.188, 15.023, 22.418], [13.448, 19.196, 22.418], [10.666, 18.5, 22.418], [7.883, 17.805, 22.418], [10.897, 12.472, 24.685], [8.115, 11.777, 24.685], [15.766, 11.081, 24.685], [12.984, 10.386, 24.685], [11.593, 15.254, 24.685], [8.811, 14.559, 24.685], [6.028, 13.863, 24.685], [13.679, 13.168, 24.685], [12.288, 18.037, 24.685], [9.506, 17.341, 24.685], [6.724, 16.646, 24.685], [14.375, 15.95, 24.685], [10.202, 9.69, 24.685], [7.42, 19.428, 24.685], [15.07, 18.732, 24.685]]}, "structure_relaxed_by_DFT": {"cell_angstrom": [[10.433, 0.0, 0.0], [0.0, 10.433, 0.0], [0.0, 0.0, 30.185]], "elements": ["O", "O", "O", "O", "O", "O", "O", "O", "Ca", "Ca", "Ca", "Ca", "W", "W", "W", "W", "O", "O", "O", "O", "O", "O", "O", "O", "O", "O", "O", "O", "O", "O", "O", "O", "Ca", "Ca", "Ca", "Ca", "W", "W", "W", "W", "O", "O", "O", "O", "O", "O", "O", "O", "O", "O", "O", "O", "O", "O", "O", "O", "Ca", "Ca", "Ca", "Ca", "W", "W", "W", "W", "O", "O", "O", "O", "O", "O", "O", "O", "O", "O", "O", "O", "O", "O", "O", "O", "Ca", "Ca", "Ca", "Ca", "W", "W", "W", "W", "O", "O", "O", "O", "O", "O", "O", "O", "Pt", "Pt", "Pt", "Pt", "Pt", "Pt", "Pt", "Pt", "Pt", "Pt", "Pt", "Pt", "Pt", "Pt", "Pt", "Pt", "Pt", "Pt", "Pt", "Pt", "Pt", "Pt", "Pt", "Pt", "Pt", "Pt", "Pt", "Pt", "Pt", "Pt", "Pt", "Pt", "Pt", "Pt", "Pt", "Pt", "Pt", "Pt", "Pt", "Pt", "Pt", "Pt", "Pt", "Pt", "Pt", "Pt", "Pt", "Pt", "Pt", "Pt", "Pt", "Pt", "Pt", "Pt", "Pt", "Pt", "Pt", "Pt", "Pt", "Pt"], "positions_angstrom": [[4.069, 0.885, 5.5], [4.069, 6.101, 5.5], [9.285, 0.885, 5.5], [9.285, 6.101, 5.5], [1.153, 4.341, 5.501], [1.153, 9.557, 5.501], [6.37, 4.341, 5.501], [6.37, 9.557, 5.501], [2.61, 2.612, 6.505], [2.61, 7.829, 6.505], [7.827, 2.612, 6.505], [7.827, 7.829, 6.505], [0.002, 0.004, 6.503], [0.002, 5.221, 6.503], [5.219, 0.004, 6.503], [5.219, 5.221, 6.503], [4.304, 3.931, 7.402], [4.304, 9.147, 7.402], [9.52, 3.931, 7.402], [9.52, 9.147, 7.402], [0.915, 1.295, 7.402], [0.915, 6.512, 7.402], [6.132, 1.295, 7.402], [6.132, 6.512, 7.402], [3.473, 1.25, 8.287], [3.473, 6.466, 8.287], [8.69, 1.25, 8.287], [8.69, 6.466, 8.287], [1.745, 3.975, 8.285], [1.745, 9.191, 8.285], [6.961, 3.975, 8.285], [6.961, 9.191, 8.285], [0.001, 2.611, 9.237], [0.001, 7.827, 9.237], [5.218, 2.611, 9.237], [5.218, 7.827, 9.237], [2.61, 0.003, 9.245], [2.61, 5.219, 9.245], [7.826, 0.003, 9.245], [7.826, 5.219, 9.245], [3.867, 4.403, 10.221], [3.867, 9.62, 10.221], [9.084, 4.403, 10.221], [9.084, 9.62, 10.221], [1.349, 0.814, 10.221], [1.349, 6.03, 10.221], [6.566, 0.814, 10.221], [6.566, 6.03, 10.221], [1.372, 3.433, 11.124], [1.4, 8.657, 11.07], [6.592, 3.426, 11.14], [6.609, 8.65, 11.09], [3.822, 1.779, 11.078], [3.837, 7.002, 11.131], [9.042, 1.784, 11.084], [9.052, 7.006, 11.134], [-0.001, 0.024, 12.034], [0.009, 5.234, 12.074], [5.222, -0.014, 12.039], [5.207, 5.204, 12.079], [2.611, 2.599, 12.104], [2.607, 7.849, 12.109], [7.83, 2.593, 12.114], [7.822, 7.841, 12.116], [1.683, 1.411, 13.084], [1.723, 6.609, 13.07], [6.908, 1.379, 13.063], [6.937, 6.584, 13.065], [3.487, 3.84, 13.065], [3.552, 9.035, 13.078], [8.711, 3.851, 13.065], [8.757, 9.053, 13.059], [0.883, 3.97, 13.929], [0.996, 9.152, 13.731], [6.076, 3.903, 13.992], [6.217, 9.07, 13.828], [4.254, 1.285, 13.764], [4.332, 6.476, 13.937], [9.449, 1.364, 13.823], [9.565, 6.541, 13.978], [2.612, 0.01, 14.897], [2.607, 5.222, 14.977], [7.832, 0.006, 14.925], [7.826, 5.222, 14.881], [-0.107, 2.681, 14.718], [0.1, 7.9, 14.695], [5.132, 2.544, 14.733], [5.324, 7.765, 14.724], [0.995, 1.785, 15.779], [1.368, 7.213, 15.74], [6.211, 1.582, 15.746], [6.504, 6.917, 15.763], [3.841, 3.23, 15.753], [4.22, 8.675, 15.772], [9.143, 3.523, 15.751], [9.486, 8.891, 15.714], [11.058, 12.393, 17.991], [8.262, 11.739, 18.078], [15.8, 11.129, 18.055], [13.03, 10.432, 18.057], [11.659, 15.232, 18.05], [8.892, 14.514, 17.979], [6.128, 14.018, 18.079], [13.804, 13.275, 17.988], [12.205, 18.026, 17.973], [9.461, 17.277, 18.071], [6.66, 16.786, 17.958], [14.348, 16.082, 18.031], [10.22, 9.674, 18.022], [7.391, 19.534, 18.08], [14.951, 18.856, 17.993], [12.586, 12.059, 20.186], [9.827, 11.301, 20.188], [6.969, 10.651, 20.209], [14.632, 9.945, 20.205], [13.253, 14.8, 20.189], [10.452, 14.054, 20.171], [7.685, 13.397, 20.179], [15.335, 12.744, 20.189], [13.875, 17.63, 20.18], [11.123, 16.861, 20.188], [8.302, 16.126, 20.15], [16.005, 15.552, 20.164], [11.827, 19.635, 20.17], [9.034, 18.945, 20.182], [6.214, 18.291, 20.177], [14.13, 11.522, 22.271], [11.347, 10.826, 22.271], [8.565, 10.131, 22.271], [5.783, 9.435, 22.271], [14.825, 14.304, 22.271], [12.043, 13.608, 22.271], [9.261, 12.913, 22.271], [6.479, 12.218, 22.271], [15.521, 17.086, 22.271], [12.738, 16.391, 22.271], [9.956, 15.695, 22.271], [7.174, 15.0, 22.271], [13.434, 19.173, 22.271], [10.652, 18.477, 22.271], [7.87, 17.782, 22.271], [10.884, 12.449, 24.538], [8.102, 11.754, 24.538], [15.752, 11.058, 24.538], [12.97, 10.363, 24.538], [11.579, 15.231, 24.538], [8.797, 14.536, 24.538], [6.015, 13.84, 24.538], [13.666, 13.145, 24.538], [12.275, 18.014, 24.538], [9.493, 17.318, 24.538], [6.71, 16.622, 24.538], [14.361, 15.927, 24.538], [10.188, 9.667, 24.538], [7.406, 19.405, 24.538], [15.057, 18.709, 24.538]]}, "run_times": ["search of a film's placings with PET-MAD (156 atoms): 169 s on 16 vCPUs (AMD EPYC).", "r²SCAN+rVV10 relaxation of a slab, 5 runs (60 to 156 atoms): 93 to 960 s each on 16 vCPUs (AMD EPYC, Intel Xeon).", "r²SCAN+rVV10 levels of a slab (156 atoms): 173 s on 16 vCPUs (AMD EPYC)."]}